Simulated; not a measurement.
{"formula": "Ag4SeF", "space_group": "P2_1/m", "property": "band gap", "method": {"name": "HSE06, without phonons or spin–orbit coupling", "program": "dft", "known_error": "In our tests HSE06 closed several narrow gaps, of up to 0.3 eV, and an optical one of 0.75 eV. A zero can also be false where the real crystal has a lower symmetry."}, "notes": ["The calculation keeps the crystal's symmetry, so it could miss a gap that needs orbitals or charges to order, or atoms to pair."], "structure": {"cell": {"a": 6.05, "b": 6.163, "c": 6.821, "beta": 116.02}, "sites": [["Ag", "2e", 0.1034, 0.25, 0.3546], ["Ag", "2e", 0.875, 0.25, 0.6342], ["Ag", "4f", 0.3199, 0.0207, 0.7636], ["Se", "2e", 0.7353, 0.25, 0.9415], ["F", "2e", 0.4643, 0.25, 0.3447]], "relaxed_in": "r²SCAN", "starting_structure": "a calculated one from the Alexandria database"}, "values": {"band_gap_eV": 0.0}, "ground_state": {"method": "r²SCAN", "program": "dft", "energy_above_hull_meV_per_atom": 65, "band_gap_eV": 0.0, "magnetic_order": "none"}, "run_times": {"this_property": ["HSE06 single point with band energies (12 atoms, 80 k-points, bands at 9 k-points): 39 s on 16 vCPUs (AMD EPYC).", "HSE06 single point (12 atoms, 80 k-points): 23 s on 16 vCPUs (AMD EPYC).", "Together these used 17 vCPU-minutes."]}}